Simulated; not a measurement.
{"formula": "Co5NiPt2", "space_group": "Pbam", "property": "Bader charges", "method": {"name": "r²SCAN, with Bader's analysis of the density", "program": "our DFT code", "known_error": "In our tests on over 100 crystals, our DFT code's and VASP's mean charges of an element differed by 0.01 e in the median, and by about 0.3 e at most, in perchlorates, where our DFT code's match a calculation with all the electrons."}, "notes": ["A Bader charge is not an oxidation state: in a salt it's usually smaller, and in an alloy it also counts how the atoms share the space.", "Our own script averages the atoms' charges, and gives any maximum of the density on a bond between two like atoms of a non-metal or metalloid to those atoms.", "Electrons between the atoms, as in an electride, count as an atom's unless the density has a maximum there.", "The values leave out spin–orbit coupling.", "The remaining notes are on the crystal's structure and ground state.", "r²SCAN puts the magnetic metals Cr, Fe and Co too low in energy beside many of their compounds, so one that has been made can seem unstable, most of all where that element is among its competing phases.", "r²SCAN can give a metal moments that are too large, or that the real one lacks, and can choose the wrong order."], "structure": {"cell": {"a": 5.169, "b": 10.349, "c": 3.615}, "sites": [["Co", "2a", 0, 0, 0], ["Co", "4g", 0.0032, 0.247, 0], ["Co", "4h", 0.2437, 0.8736, 0.5], ["Ni", "2c", 0, 0.5, 0], ["Pt", "4h", 0.2423, 0.6231, 0.5]], "relaxed_in": "r²SCAN", "starting_structure": "a calculated one from the Alexandria database"}, "values": {"mean_charges_e": {"Co": 0.33, "Ni": 0.12, "Pt": -0.9}, "mean_basin_volumes_Å3": {"Co": 10.4, "Ni": 10.6, "Pt": 17.1}}, "ground_state": {"method": "r²SCAN", "program": "our DFT code", "energy_above_hull_meV_per_atom": 36, "magnetic_order": "ferromagnetic"}, "run_times": {"this_property": ["Our DFT code, r²SCAN single point with Bader charges (16 atoms, 448 k-points, spin-polarised): 2.0 min on 16 vCPUs (Intel Xeon)."]}}